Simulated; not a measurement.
{"formula": "Cu2Zn5", "space_group": "C2/c", "property": "orbital make-up of the electronic states", "method": {"name": "r²SCAN, with Löwdin's projections of the states", "program": "our DFT code", "known_error": "In our tests on 61 crystals, our DFT code and VASP agreed within 0.05 eV on a centre and 1 point on a share nine times in ten, but another choice of orbitals often changes a share by 10 to 60% of itself, and typically moves a centre by 0.1 eV, or by 0.3 for an early metal's d and 0.7 for a metal's p."}, "notes": ["Our DFT code projects the states on free atoms' orbitals, made orthogonal by Löwdin's method, and our own script averages over energy, so counts and shares are approximate.", "A shell's centre is the mean energy of the middle 80% of its filled states, over all its element's atoms, and its marks are the means around their 10% and 90% points. Its count includes its share of the bonds, so a formally empty shell has one too.", "In our tests against measurement (in arXiv:1505.05245 and arXiv:2007.11150), r²SCAN put the d states of Zn and Cd 1.6 to 3.2 eV too high.", "Energies are from the Fermi level, and states are counted down to −12 eV, or −17 for Zn 3d. A shell may have gaps between its marks, so its centre is a mean and needn't be a level. Weight in a distant band can pull a mark far out, and the centre too.", "Densities of states are of both spins, and are converged to about 5%, except beside narrow peaks and in dips. Those at the Fermi level are averaged over about 0.1 eV, so beside a steep edge they take in its tail."], "caution": "Some of these results are doubtful; see the notes after them.", "structure": {"cell": {"a": 11.707, "b": 4.595, "c": 6.823, "beta": 95.1}, "sites": [["Cu", "8f", 0.0727, 0.1692, 0.1071], ["Zn", "4e", 0, 0.6831, 0.25], ["Zn", "8f", 0.1362, 0.3285, 0.4615], ["Zn", "8f", 0.2149, 0.1602, 0.8236]], "relaxed_in": "r²SCAN", "starting_structure": "a calculated one from the Alexandria database"}, "values": {"filled_shells": {"Cu 3d": {"electrons_per_atom": 9.8, "centre_eV": -3.43, "lower_mark_eV": -4.5, "upper_mark_eV": -2.6}, "Zn 3d": {"electrons_per_atom": 10.0, "centre_eV": -7.89, "lower_mark_eV": -8.5, "upper_mark_eV": -7.3}}, "states_at_the_fermi_level_per_eV_per_atom": 0.21, "mean_states_per_eV_per_atom_in_ranges_from_the_fermi_level": {"−1.5 to 0 eV": 0.28, "−0.3 to 0 eV": 0.24, "0 to 0.3 eV": 0.2, "0 to 1.5 eV": 0.18}, "shares_at_the_fermi_level_percent": {"Cu 3d": 9, "Zn 3d": 2, "the rest": 90}, "states_at_the_fermi_level_per_eV_per_atom_of_its_element": {"Cu 3d": 0.063, "Zn 3d": 0.005}}, "ground_state": {"method": "r²SCAN", "program": "our DFT code", "energy_above_hull_meV_per_atom": 15, "magnetic_order": "none"}, "notes_on_the_results": {"notes": ["Within 1.5 eV of the Fermi level the density of states, per eV and atom and averaged over about 0.1 eV, is highest (0.32) at −1.25 eV. Within 1.5 eV of the Fermi level it is lowest (0.16) at +1.40 eV.", "The rest of the states lies in shells that aren't named, such as most elements' outer s, or in no orbital, as between the atoms. At the Fermi level it is so large that the named shells are a poor description. Most metals' empty p shells aren't projected on, so their neighbours' counts and shares take in part of that weight.", "The remaining notes are on the crystal's structure and ground state.", "Learned potentials relaxed some other structures of this formula and put them higher, and DFT didn't calculate them, so one may still be lower."]}, "run_times": {"this_property": ["Our DFT code, r²SCAN single point with density of states (14 atoms, 384 k-points, 2,250-point k-mesh for the density of states): 78 s on 16 vCPUs (AMD EPYC)."]}}